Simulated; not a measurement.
{"series": "The ions of IrClₙ(NH2), in the gas", "what_changes": "the number of Cl ligands, n", "about": "These values are gathered from the members' own records, and the series may have further members that aren't given here. A pair of members is compared in the methods that have both. The methods disagree on it if two put it in opposite orders, each by more than any stated margin, and it's otherwise too close to tell if one is within that margin. Signs are counted likewise. A percentage is null where the mean size is within the margin. Agreement between methods doesn't show that they're right.", "quantities": [{"quantity": "the vertical ionisation energy, in eV", "methods_and_checks": ["Single points in PySCF, in a triple-zeta basis with diffuse functions (quadruple zeta for CCSD(T)), on ωB97X-D3(BJ) structures, with a shared spin–orbit shift and, unless the value is vertical, zero-point energy. A member may never have been made. The check that follows covers only the members that are marked as within it. On 24 measured vertical ionisation energies of transition metals' compounds (d⁰ and d¹⁰ halides and oxides, metallocenes and two carbonyls), ωB97M-V is off by a mean of 0.22 eV (2.3%), which passes the limit of 5% that was set beforehand, as do its trends."], "members": [{"member": "Ir(NH2)", "note": "The lowest state of Ir(NH2)⁺ at the neutral's structure differs from the neutral's by more than one electron's orbital, so a spectrum's first strong band may be another's.", "ωB97M-V": 8.03, "PBE0-D3(BJ)": 7.95, "r²SCAN-D4": 8.05, "B2GP-PLYP-D3(BJ)": 8.06, "CCSD(T)": 8.12}, {"member": "IrCl(NH2)", "note": "In the reference determinant of CCSD(T), IrCl(NH2)⁺ at the neutral's structure is a mixture of spins (⟨S²⟩ is 2.21, against 2.00 for a pure triplet), which makes CCSD(T) and B2GP-PLYP-D3(BJ) less sure. The quartet of IrCl(NH2) lies too close to its doublet to be sure of its spin. Its own record has more doubts.", "ωB97M-V": 8.91, "PBE0-D3(BJ)": 8.8, "r²SCAN-D4": 8.81, "B2GP-PLYP-D3(BJ)": 9.15, "CCSD(T)": 8.95}, {"member": "IrCl2(NH2)", "ωB97M-V": 8.72, "PBE0-D3(BJ)": 8.54, "r²SCAN-D4": 8.28, "B2GP-PLYP-D3(BJ)": 8.62, "CCSD(T)": 8.66}, {"member": "IrCl3(NH2)", "note": "In the reference determinant of CCSD(T), IrCl3(NH2)⁺ at the neutral's structure is a mixture of spins (⟨S²⟩ is 2.46, against 2.00 for a pure triplet), which makes CCSD(T) and B2GP-PLYP-D3(BJ) less sure. In the reference determinant of B2GP-PLYP-D3(BJ), IrCl3(NH2) is a mixture of spins (⟨S²⟩ is 1.12, against 0.75 for a pure doublet), which makes B2GP-PLYP-D3(BJ) less sure.", "ωB97M-V": 9.86, "PBE0-D3(BJ)": 9.5, "r²SCAN-D4": 9.2, "B2GP-PLYP-D3(BJ)": 9.64, "CCSD(T)": 9.72}], "agreement": {"margin": 0.05, "all methods": {"on_each_member's_sign": {"agree": 4, "disagree": 0}, "on_each_pair's_order": {"agree": 6, "disagree": 0}}, "PBE0-D3(BJ) against ωB97M-V": {"on_each_member's_sign": {"agree": 4, "disagree": 0}, "on_each_pair's_order": {"agree": 6, "disagree": 0}, "mean_difference": -0.182, "mean_absolute_difference_as_percent_of_the_mean_size": 2.1, "mean_absolute_difference_in_changes_between_members_as_percent_of_their_mean_size": 16.0}, "r²SCAN-D4 against ωB97M-V": {"on_each_member's_sign": {"agree": 4, "disagree": 0}, "on_each_pair's_order": {"agree": 6, "disagree": 0}, "mean_difference": -0.295, "mean_absolute_difference_as_percent_of_the_mean_size": 3.4, "mean_absolute_difference_in_changes_between_members_as_percent_of_their_mean_size": 41.9}, "B2GP-PLYP-D3(BJ) against ωB97M-V": {"on_each_member's_sign": {"agree": 4, "disagree": 0}, "on_each_pair's_order": {"agree": 6, "disagree": 0}, "mean_difference": -0.0125, "mean_absolute_difference_as_percent_of_the_mean_size": 1.7, "mean_absolute_difference_in_changes_between_members_as_percent_of_their_mean_size": 26.6}, "CCSD(T) against ωB97M-V": {"on_each_member's_sign": {"agree": 4, "disagree": 0}, "on_each_pair's_order": {"agree": 6, "disagree": 0}, "mean_difference": -0.0175, "mean_absolute_difference_as_percent_of_the_mean_size": 0.9, "mean_absolute_difference_in_changes_between_members_as_percent_of_their_mean_size": 13.9}}}, {"quantity": "the adiabatic ionisation energy, in eV", "methods_and_checks": ["Single points in PySCF, in a triple-zeta basis with diffuse functions (quadruple zeta for CCSD(T)), on ωB97X-D3(BJ) structures, with a shared spin–orbit shift and, unless the value is vertical, zero-point energy. A member may never have been made. Each ion has the lowest form that any start reached. Other isomers weren't searched for, and may lie lower. The check that follows covers only the members that are marked as within it. On 23 measured adiabatic ionisation energies of transition metals' compounds (small oxides, carbonyls, Cp compounds and three monofluorides), ωB97M-V is off by a mean of 0.22 eV (2.9%), which passes the limit of 5% that was set beforehand, as do its trends."], "members": [{"member": "Ir(NH2)", "ωB97M-V": 8.05, "PBE0-D3(BJ)": 7.97, "r²SCAN-D4": 8.06, "B2GP-PLYP-D3(BJ)": 8.08, "CCSD(T)": 8.13}, {"member": "IrCl(NH2)", "note": "The quartet of IrCl(NH2) lies too close to its doublet to be sure of its spin. In the reference determinant of CCSD(T), IrCl(NH2) is a mixture of spins (⟨S²⟩ is 0.91, against 0.75 for a pure doublet), which makes CCSD(T) and B2GP-PLYP-D3(BJ) less sure.", "ωB97M-V": 8.81, "PBE0-D3(BJ)": 8.65, "r²SCAN-D4": 8.62, "B2GP-PLYP-D3(BJ)": 8.68, "CCSD(T)": 8.81}, {"member": "IrCl2(NH2)", "ωB97M-V": 8.67, "PBE0-D3(BJ)": 8.47, "r²SCAN-D4": 8.23, "B2GP-PLYP-D3(BJ)": 8.56, "CCSD(T)": 8.62}, {"member": "IrCl3(NH2)", "note": "In the reference determinant of B2GP-PLYP-D3(BJ), IrCl3(NH2) is a mixture of spins (⟨S²⟩ is 1.12, against 0.75 for a pure doublet), which makes B2GP-PLYP-D3(BJ) less sure.", "ωB97M-V": 9.06, "PBE0-D3(BJ)": 8.91, "r²SCAN-D4": 8.84, "B2GP-PLYP-D3(BJ)": 8.58, "CCSD(T)": 8.97}], "agreement": {"margin": 0.05, "all methods": {"on_each_member's_sign": {"agree": 4, "disagree": 0}, "on_each_pair's_order": {"agree": 4, "disagree": 1, "too_close_to_tell": 1}}, "PBE0-D3(BJ) against ωB97M-V": {"on_each_member's_sign": {"agree": 4, "disagree": 0}, "on_each_pair's_order": {"agree": 6, "disagree": 0}, "mean_difference": -0.148, "mean_absolute_difference_as_percent_of_the_mean_size": 1.7, "mean_absolute_difference_in_changes_between_members_as_percent_of_their_mean_size": 11.7}, "r²SCAN-D4 against ωB97M-V": {"on_each_member's_sign": {"agree": 4, "disagree": 0}, "on_each_pair's_order": {"agree": 6, "disagree": 0}, "mean_difference": -0.21, "mean_absolute_difference_as_percent_of_the_mean_size": 2.5, "mean_absolute_difference_in_changes_between_members_as_percent_of_their_mean_size": 43.5}, "B2GP-PLYP-D3(BJ) against ωB97M-V": {"on_each_member's_sign": {"agree": 4, "disagree": 0}, "on_each_pair's_order": {"agree": 4, "disagree": 1, "too_close_to_tell": 1}, "mean_difference": -0.173, "mean_absolute_difference_as_percent_of_the_mean_size": 2.2, "mean_absolute_difference_in_changes_between_members_as_percent_of_their_mean_size": 48.9}, "CCSD(T) against ωB97M-V": {"on_each_member's_sign": {"agree": 4, "disagree": 0}, "on_each_pair's_order": {"agree": 6, "disagree": 0}, "mean_difference": -0.015, "mean_absolute_difference_as_percent_of_the_mean_size": 0.6, "mean_absolute_difference_in_changes_between_members_as_percent_of_their_mean_size": 17.7}}}, {"quantity": "the adiabatic electron affinity, in eV", "methods_and_checks": ["Single points in PySCF, in a triple-zeta basis with diffuse functions (quadruple zeta for CCSD(T)), on ωB97X-D3(BJ) structures, with a shared spin–orbit shift and, unless the value is vertical, zero-point energy. A member may never have been made. Each ion has the lowest form that any start reached. Other isomers weren't searched for, and may lie lower. The check that follows covers only the members that are marked as within it. On 36 measured adiabatic electron affinities of transition metals' compounds (mostly oxides and carbonyls, with only two halides), ωB97M-V is off by a mean of 0.20 eV (9.8%), which passes the limit of 12% that was set beforehand, as do its trends."], "members": [{"member": "Ir(NH2)", "note": "In the reference determinant of B2GP-PLYP-D3(BJ), Ir(NH2)⁻ is a mixture of spins (⟨S²⟩ is 1.00, against 0.75 for a pure doublet), which makes B2GP-PLYP-D3(BJ) less sure.", "ωB97M-V": 0.89, "PBE0-D3(BJ)": 0.92, "r²SCAN-D4": 0.95, "B2GP-PLYP-D3(BJ)": 0.91, "CCSD(T)": 1.1}, {"member": "IrCl(NH2)", "note": "The quartet of IrCl(NH2) lies too close to its doublet to be sure of its spin. In the reference determinant of CCSD(T), IrCl(NH2) is a mixture of spins (⟨S²⟩ is 0.91, against 0.75 for a pure doublet), which makes CCSD(T) and B2GP-PLYP-D3(BJ) less sure.", "ωB97M-V": 2.27, "PBE0-D3(BJ)": 2.14, "r²SCAN-D4": 2.03, "B2GP-PLYP-D3(BJ)": 2.29, "CCSD(T)": 2.21}, {"member": "IrCl2(NH2)", "ωB97M-V": 2.48, "PBE0-D3(BJ)": 2.26, "r²SCAN-D4": 2.19, "B2GP-PLYP-D3(BJ)": 2.22, "CCSD(T)": 2.34}, {"member": "IrCl3(NH2)", "note": "The methods disagree on the spin of IrCl3(NH2)⁻: the singlet is lower in B2GP-PLYP-D3(BJ), by up to 0.02 eV. The relaxed IrCl3(NH2)⁻ is taken as the triplet in every method. In the reference determinant of B2GP-PLYP-D3(BJ), IrCl3(NH2) is a mixture of spins (⟨S²⟩ is 1.12, against 0.75 for a pure doublet), which makes B2GP-PLYP-D3(BJ) less sure.", "ωB97M-V": 3.97, "PBE0-D3(BJ)": 3.69, "r²SCAN-D4": 3.52, "B2GP-PLYP-D3(BJ)": 3.87, "CCSD(T)": 3.81}], "agreement": {"margin": 0.05, "all methods": {"on_each_member's_sign": {"agree": 4, "disagree": 0}, "on_each_pair's_order": {"agree": 5, "disagree": 1}}, "PBE0-D3(BJ) against ωB97M-V": {"on_each_member's_sign": {"agree": 4, "disagree": 0}, "on_each_pair's_order": {"agree": 6, "disagree": 0}, "mean_difference": -0.15, "mean_absolute_difference_as_percent_of_the_mean_size": 6.9, "mean_absolute_difference_in_changes_between_members_as_percent_of_their_mean_size": 10.8}, "r²SCAN-D4 against ωB97M-V": {"on_each_member's_sign": {"agree": 4, "disagree": 0}, "on_each_pair's_order": {"agree": 6, "disagree": 0}, "mean_difference": -0.23, "mean_absolute_difference_as_percent_of_the_mean_size": 10.8, "mean_absolute_difference_in_changes_between_members_as_percent_of_their_mean_size": 16.7}, "B2GP-PLYP-D3(BJ) against ωB97M-V": {"on_each_member's_sign": {"agree": 4, "disagree": 0}, "on_each_pair's_order": {"agree": 5, "disagree": 1}, "mean_difference": -0.08, "mean_absolute_difference_as_percent_of_the_mean_size": 4.2, "mean_absolute_difference_in_changes_between_members_as_percent_of_their_mean_size": 10.2}, "CCSD(T) against ωB97M-V": {"on_each_member's_sign": {"agree": 4, "disagree": 0}, "on_each_pair's_order": {"agree": 6, "disagree": 0}, "mean_difference": -0.0375, "mean_absolute_difference_as_percent_of_the_mean_size": 5.9, "mean_absolute_difference_in_changes_between_members_as_percent_of_their_mean_size": 12.6}}}, {"quantity": "the peak of the total cross section for ionisation by electrons, in Å²", "methods_and_checks": ["The binary-encounter-Bethe (BEB) model, on PySCF's Hartree–Fock orbitals with its threshold moved to DFT's ionisation energy, or on G₀W₀'s levels from ωB97X-D3(BJ). Both have core potentials beyond Ne. On 1 measured peak cross section of a transition metal's compound, BEB on Hartree–Fock's levels is off by 0.30 Å² (2.0%), but that is too few to judge."], "members": [{"member": "Ir(NH2)", "BEB on Hartree–Fock's levels": 9.2, "BEB on G₀W₀'s levels": 11.2}, {"member": "IrCl(NH2)", "note": "The quartet of IrCl(NH2) lies too close to its doublet to be sure of its spin. In the reference determinant of CCSD(T), IrCl(NH2) is a mixture of spins (⟨S²⟩ is 0.91, against 0.75 for a pure doublet), which makes CCSD(T) and B2GP-PLYP-D3(BJ) less sure.", "BEB on Hartree–Fock's levels": 11.5, "BEB on G₀W₀'s levels": 13.4}, {"member": "IrCl2(NH2)", "BEB on Hartree–Fock's levels": 14.1, "BEB on G₀W₀'s levels": 16.8}, {"member": "IrCl3(NH2)", "note": "In the reference determinant of B2GP-PLYP-D3(BJ), IrCl3(NH2) is a mixture of spins (⟨S²⟩ is 1.12, against 0.75 for a pure doublet), which makes B2GP-PLYP-D3(BJ) less sure.", "BEB on Hartree–Fock's levels": 16.2, "BEB on G₀W₀'s levels": 19.3}], "agreement": {"BEB on G₀W₀'s levels against BEB on Hartree–Fock's levels": {"on_each_member's_sign": {"agree": 4, "disagree": 0}, "on_each_pair's_order": {"agree": 6, "disagree": 0}, "mean_difference": 2.43, "mean_absolute_difference_as_percent_of_the_mean_size": 19.0, "mean_absolute_difference_in_changes_between_members_as_percent_of_their_mean_size": 18.2}}}, {"quantity": "the mean static electronic polarisability, in Å³", "methods_and_checks": ["ωB97M-V without its VV10 term, in PySCF, with all electrons in x2c-TZVPPall and diffuse functions. The polarisability is the electronic part alone, from the dipole in small static fields. The check that follows covers only the members that are marked as within it. On 16 measured polarisabilities (of hydrides, halides, three metallocenes and OsO4), ωB97M-V is off by a mean of 0.31 Å³ (3.6%), which passes the limit of 6% that was set beforehand, as do its trends."], "members": [{"member": "Ir(NH2)", "ωB97M-V": 8.54}, {"member": "IrCl(NH2)", "note": "The quartet of IrCl(NH2) lies too close to its doublet to be sure of its spin. In the reference determinant of CCSD(T), IrCl(NH2) is a mixture of spins (⟨S²⟩ is 0.91, against 0.75 for a pure doublet), which makes CCSD(T) and B2GP-PLYP-D3(BJ) less sure.", "ωB97M-V": 9.97}, {"member": "IrCl2(NH2)", "ωB97M-V": 11.8}, {"member": "IrCl3(NH2)", "note": "In the reference determinant of B2GP-PLYP-D3(BJ), IrCl3(NH2) is a mixture of spins (⟨S²⟩ is 1.12, against 0.75 for a pure doublet), which makes B2GP-PLYP-D3(BJ) less sure.", "ωB97M-V": 15.5}]}]}